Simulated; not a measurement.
{"film": "amorphous In–Hf oxide (In:Hf = 5:1)", "defect": "an oxygen vacancy", "series": "Oxygen vacancies in amorphous In–Hf oxide (In:Hf = 5:1), from site to site", "method": "Plane-wave PAW DFT in our DFT code, at the one k-point (¼, ¼, ¼) and at the film's own fixed lattice. r²SCAN found the structures, with the middle of a smooth cutoff at 330 eV in the searches and then at 540 eV. HSE06, DD-PBE0 and HISS are single points at those structures, at 510 eV. DD-PBE0 has 1/ε∞ = 0.243 of exact exchange, by the film's calculated ε∞, and HISS is a double range-separated hybrid. An even number of electrons was relaxed without spin, and then tested for a lower magnetic state in r²SCAN, but in the hybrids only at saddles with a narrow gap. \"HSE06, relaxed\" is no single point, but has each structure converged again in HSE06. At each charge DFT relaxed starting structures about the site, and for a full shell that stayed there a learned potential proposed more. The lowest form at the site was taken, which needn't be the lowest in the cell. Where hops were searched, it then settled, step by step, into any lower minimum that it reaches with its electrons kept, either over less than 0.2 eV or, if that minimum is no hop away, by a way no higher than its lowest hop. Values are for the settled form unless they say otherwise. A vacancy lies at that O site of the perfect film which is left over when all O are matched to those by the least movement, so it can move while trapped electrons stay on some of the same metals. An ionised one often settles at another site, and its main level then includes that move. Annealing, which wasn't done, would let an ionised one find lower sites and the glass close up further about it, and so raise its levels. Where no other start held two electrons, some moved metals or an O by 1 to 3 Å to make room for them, and how fast such a form arises is unknown. A formation energy has the Fermi level at the conduction edge, counts O from ½O₂ and H from ½H₂ at rest, and has Kumagai and Oba's correction for a charge's images. A level (q/q′) is the Fermi level at which those charges tie. Levels are counted from the same method's conduction edge in the perfect cell, with its atoms at rest, so a negative one is in the gap and a positive one in the band. That edge is at Γ, from a 2×2×2 mesh. Electrons that spread over more than a quarter of the atoms are the band's, and give no value. Atoms' shares and charges, lengths and harmonic wavenumbers are r²SCAN's. A free energy adds the ideal gas and three modes for each atom that comes or goes, and no other change in the film's vibrations or edges. To see whether the glass itself had relaxed, each full shell's form was undone, with any missing O put back in the best of up to 25 holes. A form one hop away wasn't, and may include such a gain. It's the end of one of the lowest few hops, and others may end lower. A metal counts as bonded to O and to H within 2.65 and 2.45 Å for In and 2.75 and 2.45 Å for Hf. A bond to O is broken or made if it passes that by 0.15 Å on both sides. Coordinates are in Å from the O, the vacant site, the H or the middle of two H.", "film's_making": "The film is modelled by 6 cubic and periodic cells of 155 atoms, with no surface and no hydrogen of their own. They're fully oxidised (In at +3, Hf at +4), so no cation dopes them, and they have no carriers. A learned potential cooled each from a melt, at 30 K/ps from 1,900 to 700 K, at no pressure. Its cations began mixed at random, and cells so small can't show whether they would separate. 5 more of this film's cells were dropped for beginning to crystallise. r²SCAN relaxed the cells to zero pressure, though a cube keeps a shear stress, mostly of 1 to 2 GPa, and aged them: it put a vacancy (neutral, and +2) or a proton at each O, or a hydride beside each metal atom, relaxed, undid that and relaxed again, and kept forms that were over 0.04 eV lower with no O–O or metal–metal bond. A wider search can still find lower ones. A sputtered or ALD film isn't made so, and its structure may differ.", "known_errors": "A random sample of defects was repeated, across some tens of amorphous oxides of In or Sn with various other cations. At the same structures, 34 r²SCAN levels differed in VASP by 0.03 eV, and 70 formation energies by 0.05 (root mean squares; 2 and 4% of the gap). From each method's conduction edge, 136 levels lay on average 0.53 eV higher in r²SCAN than in the RPA with G₀W₀'s edge, and 0.38 higher in HSE06 (20 and 14% of G₀W₀'s gap). DD-PBE0's and HISS's differed from the RPA's by 2 and 4% of it (root mean squares), though their gaps are 19 and 23% wider. None of those was a one-electron level, or that of a hydroxyl's own search. The following tests are of the same methods in amorphous In–Ga–Zn oxides, and not in this film. At 34 sites r²SCAN's search was repeated with twice the effort and another seed. Of their 60 forms, 49 kept their energy within 0.05 eV. Seven came out lower, by up to 0.4 eV (about 30% of r²SCAN's gap), and four higher, by up to 0.75. Forms in five compositions were relaxed again in cells eight times as large, in r²SCAN at the lower cutoff and with no new search. Some bare vacancies then gave their electrons to the band, and fell by 0.4 to 1.5 eV (30% of r²SCAN's gap or more), so the small cell can hold forms that a film wouldn't. They were all three neutral ones whose filled level lay within 0.3 eV of the conduction edge, three of 13 from there to 0.7, and seven of nine at +1 within 0.6, but none of 13 deeper forms. With electrons kept at the defect, 39 levels moved by 0.05 eV (root mean square; 4% of that gap), and 81 formation energies by 0.06, but 20 others, in which more than five atoms move over 0.5 Å, by 0.18 (15%). Where the ionised vacancy barely stays at its site, how far it settles depends on the search. ", "lab_check": "Nothing that this method gives for defects in this film has been checked against measurements. Against six measured amorphous oxides with Sn or Mg, HSE06's gaps were on average 31% too narrow, and HISS's and DD-PBE0's 12 and 15% off (root mean squares). What follows is of the same method in oxides of In, Ga and Zn alone. We found no measured thermodynamic level or formation energy of this defect in an amorphous film, so those and their trends with composition are unchecked. In crystalline ZnO, each method makes the vacancy deep, with no stable +1 charge, as is observed. Its filled level's depth there was 32% (1.0 eV) less than its absorption peak's energy in HSE06, which misses our bar of 0.8 eV, and 9 to 11% less in DD-PBE0 and HISS. With no bar set, 53 neutral vacancies' filled levels in amorphous InGaZnO₄ were compared with the mean optical depths of states in two sorts of transistor, which were put down to vacancies only by comparison with DFT. On average HSE06's were 17 and 31% too shallow, DD-PBE0's 36 and 13% too deep, and HISS's within 15%. HSE06's gap of amorphous InGaZnO₄ is 21% under measured ones, and DD-PBE0's and HISS's are 8 to 9% over.", "cell": {"atoms": "In50 Hf10 O95", "side_Å": 12.62, "film's_density_g/cm³": 7.47}, "site": "cell 3, site 86 (In2Hf), an O that was chosen at random, apart from its cell's others", "that_O_in_the_perfect_film": {"its_metals_(and_how_many_O_each_has)": "In at 2.10 Å (5 O), In at 2.10 Å (6 O), Hf at 2.14 Å (7 O)", "Bader_charge_e": -1.29, "electron's_potential_energy_over_the_mean_at_O_eV": 0.48, "atoms_within_3.5_Å_xyz": "O 0.00 0.00 0.00; In 0.66 -1.37 1.44; In 1.37 1.51 -0.52; Hf -1.53 -0.73 -1.31; O 0.19 -1.04 -2.46; O -1.93 1.27 -1.46; O -2.40 -1.37 0.45; O 0.93 -2.70 -0.15; O 0.63 0.62 2.73; O 2.75 -0.29 -1.54; O -0.23 3.17 -0.62; Hf 1.80 -2.05 -1.84; O 2.96 1.23 0.88; O 1.32 1.91 -2.53"}, "cell's_gap_eV": {"r²SCAN": 1.57, "HSE06": 2.5, "DD-PBE0": 3.13, "HISS": 3.4, "HSE06, relaxed": 2.55}, "calculated_static_permittivity_in_the_correction": 18.2, "charges": [{"charge": "+2", "starting_structures": "28", "film's_change": {"furthest_move": "In by 0.78 Å", "move_over_0.5_Å": "1 In", "bonds_made": "1 In–O"}, "atoms_within_3.5_Å_xyz": "O -1.68 1.13 -1.16; Hf -1.71 -0.89 -1.44; O 0.13 -0.90 -2.37; In 1.68 1.80 -0.64; O 0.66 -2.50 -0.18; O -2.37 -1.37 0.43; O 0.61 0.58 2.66; In 0.86 -2.05 1.77; O 2.67 -0.19 -1.43; Hf 1.76 -1.97 -1.82; O -0.07 3.16 -0.62; O 3.01 1.30 0.88", "formation_energy_eV": {"r²SCAN": 2.82, "HSE06": 2.78, "DD-PBE0": 3.38, "HISS": 3.67, "HSE06, relaxed": 2.82}, "of_which_the_images'_correction_in_r²SCAN_eV": 0.32}, {"charge": "+1", "starting_structures": "4, of which 4 gave electrons to the conduction band", "no_form": "r²SCAN found none here, and the hybrids weren't tried."}, {"charge": "0", "starting_structures": "26, of which 4 gave electrons to the conduction band", "trapped_electrons": {"of_the_highest_filled_level": "In with 4 O has 23% (and gains 0.70 e), In with 4 O has 15% (and gains 0.44 e)", "closest_of_those_metals": "In–In at 2.91 Å, against 3.55 in the perfect film"}, "film's_change": {"furthest_move": "In by 0.49 Å", "bonds_broken": "1 In–O"}, "atoms_within_3.5_Å_xyz": "In 1.15 1.07 -0.42; In 0.66 -1.20 1.34; Hf -1.69 -0.88 -1.46; O -1.74 1.13 -1.24; O 0.16 -0.96 -2.37; O -2.35 -1.35 0.41; O 0.83 -2.66 -0.19; O 0.61 0.70 2.75; O 2.79 -0.36 -1.55; O -0.23 3.20 -0.58; O 1.36 1.87 -2.34; Hf 1.79 -2.09 -1.87; O 3.00 1.36 0.90; O -0.61 -2.07 2.72", "trapped_electrons'_Kohn–Sham_level_eV": {"r²SCAN": -0.72, "HSE06": -1.24, "DD-PBE0": -1.86, "HISS": -1.74, "HSE06, relaxed": -1.35}, "formation_energy_eV": {"r²SCAN": 3.43, "HSE06": 3.15, "DD-PBE0": 3.17, "HISS": 3.58, "HSE06, relaxed": 3.15}}], "level_(+2/0)_from_the_conduction_edge_eV": {"r²SCAN": 0.3, "HSE06": 0.18, "DD-PBE0": -0.11, "HISS": -0.04, "HSE06, relaxed": 0.17}, "stable_charge_at_the_conduction_edge,_before_any_hop": {"r²SCAN": "+2", "HSE06": "+2", "DD-PBE0": "0", "HISS": "0", "HSE06, relaxed": "+2"}, "those_methods_agree_on_it": false, "note_on_the_runs": "A run of rough relaxations has up to four, with the time of all and the steps of the longest.", "run_times": ["rough r²SCAN relaxations of a search, in our DFT code, 21 runs (154 to 155 atoms): 65 to 884 s each on 4 vCPUs (AMD EPYC, Intel Xeon).", "relaxations with a learned potential, and not DFT, 2 runs (154 atoms): 5 to 8 s each on one shared H100.", "r²SCAN relaxation and single point, in our DFT code, 3 runs (154 to 155 atoms): 251 to 319 s each on 8 vCPUs (AMD EPYC).", "single points in HSE06, DD-PBE0, HISS, with the search for lower states, in our DFT code, 3 runs (154 to 155 atoms): 41 to 99 s each on one H100.", "HSE06 relaxation and single point, in our DFT code, 3 runs (154 to 155 atoms): 22 to 28 s each on one H100.", "the molecule O₂ in each method, in our DFT code (2 atoms): 53 s on one H200.", "r²SCAN force constants by finite differences, in our DFT code (155 atoms): 607 s on 8 vCPUs (Intel Xeon).", "single points in r²SCAN, HSE06, DD-PBE0, HISS, with the search for lower states, in our DFT code (155 atoms): 122 s on one H100.", "single points in HSE06, with the search for lower states, in our DFT code (155 atoms): 38 s on one H100."]}